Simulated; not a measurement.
{"formula": "TaCoAu", "space_group": "I4mm", "property": "magnetic ground state among collinear orders", "method": {"name": "r²SCAN", "program": "dft", "known_error": "On metals of V to Ni other than oxides and halides in our tests, it told rightly whether a magnet has a net moment or is an antiferromagnet in 82 of 96, made strong magnets' net moments 14% too large on average, and gave moments to 13 of 22 that have no magnetic order. Its competing phases and elements may have used any of our builds. Put on one zero, their energies agreed within 0.13 meV per atom in nine of ten, but about one magnetic run in fifty ended in another state."}, "notes": ["The moments are spins alone, and a site's is that within a sphere whose radius is about 0.4 of its atom's shortest bond.", "The values with spin–orbit coupling rest on a further run, with no atom moved and the spins started along c. All the others leave it out.", "r²SCAN puts the magnetic metals Cr, Fe and Co too low in energy beside many of their compounds, so one that has been made can seem unstable, most of all where that element is among its competing phases.", "Plain r²SCAN's moments in the antiferromagnetic metals that we tested were about right where the measured ones are large, but 1 to 2 μB too high where those are about 2 μB or less. Plain r²SCAN also gives moments, small or large, to many metals that have no magnetic order."], "caution": "Some of these results are doubtful; see the notes after them.", "structure": {"cell": {"a": 3.257, "c": 8.584}, "sites": [["Ta", "2a", 0, 0, 0], ["Co", "2a", 0, 0, 0.3576], ["Au", "2a", 0, 0, 0.6837]], "relaxed_in": "r²SCAN", "starting_structure": "a calculated one from the Alexandria database"}, "values": {"magnetic_order": "antiferromagnetic", "kind_of_order_is_decided_in_this_method": true, "net_moment_μB_per_formula_unit": 0.0, "site_moments_μB": {"Co": [1.23, -1.23]}, "with_spin_orbit": {"sizes_of_spin_moments_μB": {"Co": 1.23}}, "without_it_on_the_same_k_points": {"sizes_of_spin_moments_μB": {"Co": 1.23}}, "list_of_orders": [{"order": "the ground state's order (spins opposed in half of the Co–Co pairs at 3.26 Å, all at 4.61 Å and half at 4.86 Å)", "energy_meV_per_magnetic_atom": -41}, {"order": "spins opposed in all of the Co–Co pairs at 3.26 Å, none at 4.61 Å and half at 4.86 Å", "energy_meV_per_magnetic_atom": -41}, {"order": "spins opposed in 3/4 of the Co–Co pairs at 3.26 Å, half at 4.61 Å and half at 4.86 Å", "energy_meV_per_magnetic_atom": -41}, {"order": "spins opposed in half of the Co–Co pairs at 3.26 Å, half at 4.61 Å and 3/4 at 4.86 Å", "energy_meV_per_magnetic_atom": -27}, {"order": "parallel spins", "energy_meV_per_magnetic_atom": 0}]}, "ground_state": {"method": "r²SCAN", "program": "dft", "energy_above_hull_meV_per_atom": 43}, "notes_on_the_results": {"notes": ["By their coarse meshes of k-points, the list's energies can be several meV off.", "Spins are opposed in half of the Co–Co pairs at 3.26 Å and in all at 4.61 Å. The spins form alternating (101) layers, 3.0 Å apart.", "This is the lowest state found from eight collinear starts. The list's distances and energies, per Co, are from rougher runs with fewer k-points, on the structure relaxed from parallel spins. With the two compared states relaxed and with the full k-points, this state lies 51 meV per Co below parallel spins. The list leaves out further states, from −16.8 up.", "In its magnetic order, a distortion strains the crystal by up to 2.1%, which is averaged out in the structure that is given."]}}